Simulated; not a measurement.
{"material": "amorphous SiO₂/largely crystalline HfO₂ with an oxide layer of 50% P and 50% V, at 10.9×10¹⁴ cations/cm²", "family": "thinner and thicker dipole layers between amorphous silica and largely crystalline hafnia", "design": {"dopant": "P", "codopant": "V", "share": 50, "cations": 12}, "added_cations_1e14_per_cm2": {"P": 5.44, "V": 5.44}, "method": "Learned potentials made this structure. NEP89 quenched the two films, and PET-MAD relaxed them, and then, with every mass set to 25 u, melted the middle of the stack at 5000 K, held it at 3200 K for 4.5 ps, cooled it to 1400 K in 9 ps and then to 100 K, and relaxed it. r²SCAN at 500 eV (PAW, Γ point, dipole correction) then relaxed it for up to 12 steps, towards 0.12 eV/Å. Atoms tagged 0 stayed where the potentials put them, and those tagged 2 moved as one body. The undoped stacks' and crystalline oxides' values were calculated beforehand in the DFT code, with the same PAW files. A threshold shift is the vacuum step of a blank, which is the same stack with a layer of HfO₂, less this stack's. In trials with P alone, at eight cations a cell, no chain of bonds joined the silica to the hafnia in 3 of 16 cells. The shift of such a cell is that of two separate faces with the oxide between them, and not of a bonded gate stack. The blank's layer has as many cations as this one. What HSE06 adds to the blank is taken from a blank with eight. No cell was tested for whether bonds still join the silica to the hafnia.", "check_against_measurements": "At this dose the method failed its check. With La, Al and Y, mean shifts from the blank were 0.37 V off, where predicting no shift gives 0.29, though the three came out in the measured order. From the stack with no layer, which wasn't the check's zero, they were 0.20 V off. The measured values were interpolated or scaled from other doses, and the other elements and quantities are unchecked at this one. No measured shift was compared for P. No measured shift was compared for V.", "limits": "There is no silicon channel, gate metal or fixed charge, and the layer was put at the interface by hand. The potentials have no explicit long-range electrostatics. PET-MAD's energies favour large dipoles more than r²SCAN's do, so it probably exaggerates differences between layers. The slab's free faces can set its gap. The melt's height is fixed by an assumed volume for each oxide, which the added thickness mostly repeats.", "note": "This is one small glass. Its step scatters from glass to glass by 0.6 to 1.2 V, depending on the layer, so only the mean of many is a prediction. A state's shares are as the DFT code divides it among the atoms, and another division would give other shares.", "zero_of_the_shifts": "The blank only adds HfO₂ to HfO₂, which should shift nothing, yet its vacuum step lies 0.41 ± 0.05 V from that of the stack with no layer, for an unknown cause. So the zero of these shifts is unsure by about that much, and those from the blank were mostly more negative than the measured ones.", "r2SCAN": {"vacuum_step_hafnia_less_silica_eV": 0.079, "slab_gap_eV": 0.375, "highest_filled_state_shares": {"O": 0.96, "Si": 0.0, "Hf": 0.04, "V": 0.0, "P": 0.0}, "lowest_empty_state_shares": {"O": 0.26, "Si": 0.0, "Hf": 0.02, "V": 0.71, "P": 0.0}, "threshold_shift_V": -1.109, "largest_force_left_eV_per_angstrom": 0.264, "dopants": {"P": {"effective_coordination_number": 3.91, "oxygen_bond_angstrom": 1.538, "share_of_its_oxygens_on_Si": 0.04, "share_of_its_oxygens_on_Hf": 0.61}, "V": {"effective_coordination_number": 3.68, "oxygen_bond_angstrom": 1.722, "share_of_its_oxygens_on_Si": 0.04, "share_of_its_oxygens_on_Hf": 0.5}}, "Si_O_Si_bridges": 48, "oxygens_on_one_Si": 1, "O_O_bonds": 0}, "structure_from_the_learned_potentials": {"cell_angstrom": [10.5, 10.5, 32.0], "elements": "O Si O Si O O Si Si O Si O Si O O O O Si O O O O Si Si O O O Si O O O O O Si O O O O Si O O O O Si O O Si Si Si O O O Si O O Si O O O O O O Si Si O O O O O Si Si Si Si O Hf O O Hf O O O Hf Hf O O O Hf O Hf O Hf O O Hf O O O O Hf O O O O O Hf Hf O O Hf Hf O O Hf Hf O Hf O O Hf O O O O O O O O Hf O Hf O Hf O O O O O O Hf O O O Hf Hf Hf O O O V O P P V P O O O O O O O O O O O V O V O O O O O O P O O V P O O V O O P O O", "tags": "001110000111110001010111100110010101011101101011111100110110000000000011112222222112121111212222121111112121222222222121111222211122121211112111111111111111111111111111111111111111111111", "positions_angstrom": [[10.264, 2.8, 5.38], [2.263, 7.018, 6.925], [4.262, 5.792, 12.611], [7.606, 0.452, 11.856], [4.266, 7.347, 10.542], [3.798, 2.827, 8.17], [10.419, 5.594, 7.42], [8.931, 3.667, 5.889], [3.517, 6.931, 5.922], [4.973, 7.132, 12.009], [5.589, 1.89, 9.733], [4.202, 2.705, 9.706], [8.205, 4.49, 11.7], [4.803, 10.092, 10.691], [2.628, 7.058, 8.505], [5.298, 7.05, 7.746], [6.586, 6.3, 8.338], [9.05, 0.002, 12.333], [7.691, 7.498, 8.403], [8.857, 6.683, 10.597], [1.378, 5.684, 6.742], [0.042, 0.742, 12.397], [4.917, 10.032, 12.319], [9.049, 2.636, 9.885], [0.709, 0.206, 10.995], [4.754, 1.205, 6.228], [3.985, 2.627, 6.565], [7.352, 0.023, 10.298], [1.621, 1.391, 13.025], [5.816, 10.239, 8.199], [1.142, 0.468, 6.01], [4.603, 8.513, 12.808], [9.658, 3.0, 8.45], [3.943, 0.775, 12.856], [2.437, 2.69, 6.017], [3.012, 3.497, 12.552], [10.167, 6.987, 8.197], [7.559, 5.854, 11.08], [4.322, 4.141, 10.43], [6.439, 10.305, 12.738], [7.506, 3.908, 5.103], [1.693, 8.342, 10.505], [5.887, 0.294, 9.693], [3.308, 9.922, 7.32], [10.01, 2.353, 12.277], [5.055, 7.336, 6.158], [0.676, 9.492, 9.926], [9.077, 7.558, 9.254], [6.616, 5.569, 9.781], [7.458, 2.066, 11.932], [9.65, 8.958, 9.776], [3.431, 4.794, 11.637], [1.452, 8.335, 6.417], [1.031, 9.946, 8.417], [2.702, 7.13, 10.107], [3.066, 1.868, 10.561], [5.306, 8.948, 5.935], [2.3, 5.724, 10.887], [6.575, 6.788, 12.006], [5.923, 6.235, 5.293], [10.247, 4.506, 8.602], [1.723, 9.815, 6.995], [6.281, 4.722, 5.864], [6.855, 5.044, 7.353], [4.933, 3.802, 5.936], [8.547, 2.899, 7.272], [9.44, 5.187, 6.199], [0.447, 2.175, 7.865], [0.943, 2.064, 6.296], [4.836, 10.209, 6.893], [2.927, 1.912, 12.169], [8.717, 2.959, 11.458], [4.436, 5.136, 23.137], [2.376, 1.395, 22.853], [0.601, 6.453, 26.834], [0.596, 8.895, 26.895], [9.35, 2.507, 26.473], [2.347, 6.502, 24.875], [4.096, 6.452, 26.832], [2.348, 1.255, 24.891], [2.347, 7.748, 26.464], [0.864, 4.618, 21.088], [7.769, 2.581, 23.228], [9.347, 9.227, 25.082], [3.872, 0.032, 23.006], [5.85, 2.507, 26.473], [4.701, 1.174, 19.948], [6.554, 7.724, 20.198], [0.403, 10.061, 13.749], [0.844, 8.85, 21.907], [5.844, 6.506, 24.874], [2.673, 5.313, 20.57], [0.6, 5.09, 25.357], [2.348, 3.973, 25.076], [7.599, 8.895, 26.897], [0.598, 3.652, 26.892], [6.874, 9.735, 20.433], [9.348, 7.751, 26.466], [8.785, 4.035, 20.995], [4.407, 3.86, 18.947], [0.096, 10.294, 20.468], [1.554, 2.845, 21.568], [5.346, 8.169, 21.816], [5.859, 3.472, 22.981], [4.098, 10.341, 25.373], [0.939, 10.475, 23.094], [9.351, 6.503, 24.878], [3.792, 5.624, 18.529], [7.599, 10.343, 25.376], [5.85, 3.977, 25.078], [7.599, 1.21, 26.85], [2.348, 2.505, 26.473], [0.598, 10.342, 25.374], [9.352, 3.973, 25.074], [7.601, 5.089, 25.355], [0.601, 1.208, 26.85], [4.096, 8.893, 26.894], [9.011, 6.161, 22.681], [4.099, 1.207, 26.849], [5.273, 5.77, 17.064], [4.006, 2.68, 22.314], [7.439, 5.083, 23.317], [2.427, 7.73, 22.176], [5.849, 9.231, 25.086], [7.602, 3.652, 26.888], [5.849, 1.259, 24.891], [5.847, 7.749, 26.464], [7.995, 6.611, 16.154], [8.63, 10.463, 19.738], [10.118, 1.058, 18.517], [4.098, 5.089, 25.356], [2.347, 9.228, 25.082], [6.17, 1.388, 22.026], [9.349, 1.254, 24.892], [4.125, 9.127, 19.745], [7.596, 6.454, 26.828], [0.24, 5.175, 22.899], [3.967, 6.587, 21.863], [4.913, 6.493, 19.982], [7.153, 3.063, 18.93], [4.097, 3.65, 26.889], [5.033, 10.28, 21.366], [9.759, 1.548, 16.64], [3.622, 2.706, 20.283], [0.184, 8.871, 16.057], [4.515, 10.25, 17.216], [10.008, 6.2, 20.385], [1.252, 0.661, 19.44], [8.883, 8.342, 19.565], [7.097, 2.164, 17.729], [7.656, 1.249, 22.503], [9.721, 7.197, 16.061], [10.137, 7.376, 19.402], [7.512, 5.635, 18.661], [6.088, 4.066, 21.072], [3.265, 7.627, 17.748], [1.993, 2.395, 18.716], [10.146, 6.954, 17.922], [7.56, 6.277, 21.084], [1.092, 1.013, 15.844], [2.763, 9.625, 14.988], [8.028, 2.656, 16.606], [1.922, 10.057, 18.336], [0.912, 8.072, 19.838], [2.335, 0.619, 14.767], [2.39, 0.69, 20.728], [6.778, 6.49, 17.385], [8.549, 1.25, 21.232], [6.426, 7.981, 18.11], [0.054, 6.078, 15.376], [7.773, 10.434, 23.221], [0.371, 3.233, 16.853], [6.039, 0.347, 15.286], [5.034, 0.838, 16.208], [9.113, 8.239, 14.458], [9.091, 0.174, 15.327], [3.504, 9.19, 18.218], [9.927, 9.479, 14.828], [3.743, 1.501, 15.622], [9.716, 8.011, 22.456], [7.471, 4.545, 20.215], [7.636, 0.75, 18.083], [2.128, 4.754, 17.695], [1.172, 3.641, 18.076], [0.242, 4.035, 19.199], [5.623, 2.007, 17.187]]}, "structure_after_r2SCAN": {"cell_angstrom": [10.5, 10.5, 32.0], "elements": "O Si O Si O O Si Si O Si O Si O O O O Si O O O O Si Si O O O Si O O O O O Si O O O O Si O O O O Si O O Si Si Si O O O Si O O Si O O O O O O Si Si O O O O O Si Si Si Si O Hf O O Hf O O O Hf Hf O O O Hf O Hf O Hf O O Hf O O O O Hf O O O O O Hf Hf O O Hf Hf O O Hf Hf O Hf O O Hf O O O O O O O O Hf O Hf O Hf O O O O O O Hf O O O Hf Hf Hf O O O V O P P V P O O O O O O O O O O O V O V O O O O O O P O O V P O O V O O P O O", "tags": "001110000111110001010111100110010101011101101011111100110110000000000011112222222112121111212222121111112121222222222121111222211122121211112111111111111111111111111111111111111111111111", "positions_angstrom": [[10.264, 2.8, 5.38], [2.263, 7.018, 6.925], [4.257, 5.799, 12.613], [7.579, 0.467, 11.83], [4.239, 7.356, 10.56], [3.798, 2.827, 8.17], [10.419, 5.594, 7.42], [8.931, 3.667, 5.889], [3.517, 6.931, 5.922], [4.95, 7.15, 12.022], [5.557, 1.874, 9.757], [4.178, 2.702, 9.713], [8.157, 4.518, 11.7], [4.815, 10.037, 10.687], [2.628, 7.058, 8.505], [5.298, 7.05, 7.746], [6.586, 6.3, 8.338], [9.052, 0.043, 12.225], [7.691, 7.498, 8.403], [8.841, 6.701, 10.595], [1.378, 5.684, 6.742], [-0.005, 0.862, 12.352], [4.917, 10.044, 12.318], [9.012, 2.644, 9.869], [0.715, 0.206, 11.018], [4.754, 1.205, 6.228], [3.985, 2.627, 6.565], [7.327, 0.019, 10.287], [1.593, 1.432, 12.978], [5.816, 10.239, 8.199], [1.142, 0.468, 6.01], [4.596, 8.527, 12.835], [9.658, 3.0, 8.45], [3.988, 0.799, 12.797], [2.437, 2.69, 6.017], [3.025, 3.503, 12.554], [10.167, 6.987, 8.197], [7.533, 5.888, 11.078], [4.32, 4.144, 10.426], [6.439, 10.328, 12.764], [7.506, 3.908, 5.103], [1.668, 8.334, 10.504], [5.861, 0.283, 9.693], [3.308, 9.922, 7.32], [9.971, 2.446, 12.241], [5.055, 7.336, 6.158], [0.669, 9.501, 9.929], [9.078, 7.568, 9.248], [6.594, 5.589, 9.786], [7.429, 2.081, 11.913], [9.644, 8.971, 9.768], [3.432, 4.793, 11.637], [1.452, 8.335, 6.417], [1.031, 9.946, 8.417], [2.684, 7.125, 10.108], [3.034, 1.882, 10.565], [5.306, 8.948, 5.935], [2.29, 5.719, 10.889], [6.555, 6.822, 12.004], [5.923, 6.235, 5.293], [10.247, 4.506, 8.602], [1.723, 9.815, 6.995], [6.281, 4.722, 5.864], [6.855, 5.044, 7.353], [4.933, 3.802, 5.936], [8.547, 2.899, 7.272], [9.44, 5.187, 6.199], [0.447, 2.175, 7.865], [0.943, 2.064, 6.296], [4.836, 10.209, 6.893], [2.958, 1.91, 12.187], [8.66, 3.0, 11.425], [3.458, 6.241, 23.085], [1.388, 2.497, 22.85], [-0.408, 7.622, 26.813], [-0.413, 10.064, 26.874], [8.341, 3.676, 26.452], [1.338, 7.671, 24.854], [3.087, 7.621, 26.811], [1.339, 2.424, 24.87], [1.338, 8.917, 26.443], [-0.19, 5.658, 21.058], [6.796, 3.692, 23.161], [8.338, 10.396, 25.061], [2.877, 1.148, 22.966], [4.841, 3.676, 26.452], [3.687, 2.198, 19.972], [5.556, 8.743, 20.122], [0.055, 10.649, 14.011], [-0.149, 9.986, 21.854], [4.835, 7.675, 24.853], [1.611, 6.41, 20.512], [-0.409, 6.259, 25.336], [1.339, 5.142, 25.055], [6.59, 10.064, 26.876], [-0.411, 4.821, 26.87], [5.907, 10.734, 20.423], [8.338, 8.92, 26.444], [7.897, 5.112, 20.965], [3.439, 4.885, 18.984], [-0.915, 11.406, 20.403], [0.592, 3.91, 21.495], [4.361, 9.216, 21.773], [4.881, 4.576, 22.992], [3.089, 11.511, 25.352], [-0.056, 11.601, 23.052], [8.342, 7.672, 24.857], [2.776, 6.63, 18.572], [6.59, 11.512, 25.354], [4.84, 5.147, 25.057], [6.59, 2.379, 26.829], [1.339, 3.674, 26.452], [-0.411, 11.511, 25.353], [8.343, 5.142, 25.053], [6.592, 6.258, 25.334], [-0.408, 2.377, 26.829], [3.087, 10.062, 26.872], [8.04, 7.3, 22.716], [3.09, 2.376, 26.828], [4.282, 6.789, 17.066], [3.028, 3.793, 22.274], [6.455, 6.194, 23.291], [1.435, 8.884, 22.124], [4.84, 10.4, 25.065], [6.592, 4.821, 26.867], [4.84, 2.428, 24.87], [4.838, 8.918, 26.443], [7.019, 7.649, 16.17], [7.62, 11.513, 19.699], [9.148, 1.888, 18.261], [3.089, 6.258, 25.335], [1.338, 10.397, 25.061], [5.176, 2.464, 22.009], [8.34, 2.423, 24.871], [3.167, 10.181, 19.683], [6.587, 7.624, 26.807], [-0.745, 6.283, 22.87], [2.944, 7.694, 21.844], [3.898, 7.53, 19.993], [6.271, 4.421, 18.688], [3.088, 4.819, 26.868], [4.091, 11.322, 21.367], [8.963, 2.504, 16.436], [2.603, 3.726, 20.276], [-0.713, 9.733, 16.276], [3.792, 11.41, 17.334], [9.024, 7.285, 20.391], [0.299, 1.655, 19.355], [7.893, 9.387, 19.458], [6.21, 3.311, 17.678], [6.667, 2.352, 22.46], [8.777, 8.026, 16.13], [9.152, 8.434, 19.384], [6.403, 6.964, 18.756], [5.238, 5.1, 21.046], [2.384, 8.628, 17.745], [0.975, 3.386, 18.673], [9.173, 7.858, 17.952], [6.601, 7.356, 21.107], [0.4, 2.025, 15.807], [2.025, 10.42, 15.744], [7.226, 3.538, 16.54], [1.081, 11.084, 18.304], [-0.09, 9.167, 19.777], [1.62, 1.248, 14.961], [1.362, 1.709, 20.681], [5.709, 7.627, 17.352], [7.533, 2.322, 21.169], [5.274, 9.123, 18.017], [-0.934, 6.821, 15.535], [6.79, 11.548, 23.194], [-0.543, 4.209, 16.774], [5.479, 1.23, 15.438], [4.366, 1.8, 16.19], [8.516, 9.03, 14.448], [8.491, 1.044, 15.076], [2.676, 10.214, 18.113], [9.295, 10.253, 14.91], [3.111, 2.261, 15.356], [8.731, 9.148, 22.388], [6.568, 5.677, 20.217], [6.498, 1.935, 18.299], [1.167, 5.738, 17.664], [0.188, 4.646, 18.028], [-0.76, 5.055, 19.127], [4.784, 3.168, 16.986]]}, "run_times": ["melt and quench of 2 cells with the learned potential PET-MAD, 64 runs (186 atoms): 2,482 to 6,458 s each on 4 vCPUs (AMD EPYC, Intel Xeon).", "r²SCAN relaxation, 127 runs (186 atoms): 178 to 1,046 s each on 16 vCPUs (AMD EPYC, Intel Xeon).", "HSE06 single point, 4 runs (186 atoms): 775 to 1,343 s each on 16 vCPUs (AMD EPYC, Intel Xeon)."]}